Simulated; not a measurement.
{"formula": "Ca3B2N4", "space_group": "Pnnm", "property": "elastic stiffness", "method": {"name": "r²SCAN, from the stresses under strains of about 1% with the atoms relaxed, at 0 K", "program": "dft", "known_error": "In our tests of r²SCAN on semiconductors and insulators without moments, the bulk modulus was typically 6% from the measured one (167 crystals), and the shear modulus 4%, mostly too high (57)."}, "notes": ["The constants are the independent ones, in Voigt's notation, with x along a and y in the plane of a and b.", "The first three moduli are a polycrystal's, as Hill's means of Reuss's and Voigt's bounds, and they give the sound speeds and the Debye temperature. The hydrostatic bulk modulus is a single crystal's, in the limit of zero pressure. The minimum conductivity is Cahill's estimate of what vibrations alone would carry in the same solid fully disordered, at high temperature, and isn't the crystal's.", "An elastically stable crystal can still have unstable vibrations.", "The remaining notes are on the crystal's structure and ground state.", "The gap in r²SCAN is typically 20 to 30% too narrow, by our tests."], "values": {"bulk_modulus_GPa": 93.2, "shear_modulus_GPa": 47.3, "young_modulus_GPa": 121, "poisson_ratio": 0.28, "elastically_stable": true, "elastic_constants_GPa": {"C11": 195, "C12": 45.0, "C13": 48.7, "C22": 156, "C23": 78.9, "C33": 144, "C44": 68.5, "C55": 41.3, "C66": 32.7}, "density_g_per_cm3": 2.52, "hydrostatic_bulk_modulus_GPa": 93.1, "bulk_modulus_bounds_GPa": [93.1, 93.3], "shear_modulus_bounds_GPa": [44.7, 49.9], "universal_anisotropy_index": 0.58, "bulk_over_shear_modulus": 1.97, "young_moduli_along_x_y_z_GPa": [175, 110, 100], "linear_compressibilities_along_x_y_z_per_TPa": [3.36, 3.48, 3.9], "longitudinal_sound_speed_km_per_s": 7.87, "transverse_sound_speed_km_per_s": 4.33, "mean_sound_speed_km_per_s": 4.83, "debye_temperature_K": 590, "minimum_lattice_thermal_conductivity_W_per_m_K": 1.5}, "measured": ["Measured on Ca3B2N4 (β, cubic, Im-3m): density 2.511 g/cm³ (calculated from X-ray cell)."], "structure": {"cell": {"a": 7.354, "b": 10.429, "c": 10.191}, "sites": [["Ca", "2a", 0, 0, 0], ["Ca", "2b", 0, 0, 0.5], ["Ca", "2c", 0, 0.5, 0], ["Ca", "4g", 0.2471, 0.2416, 0], ["Ca", "8h", 0.0096, 0.7394, 0.2536], ["B", "4g", 0.259, 0.7399, 0], ["B", "8h", 0.238, 0.0043, 0.2553], ["N", "4g", 0.0773, 0.7457, 0], ["N", "4g", 0.4392, 0.728, 0], ["N", "8h", 0.2067, 0.1031, 0.1762], ["N", "8h", 0.2337, 0.4082, 0.1602]], "relaxed_in": "r²SCAN", "starting_structure": "a calculated one from the Alexandria database"}, "ground_state": {"method": "r²SCAN", "program": "dft", "energy_above_hull_meV_per_atom": 0, "magnetic_order": "none"}, "run_times": {"this_property": ["r²SCAN relaxation in a fixed cell for the elastic constants, 7 runs (54 atoms, 24 k-points): from 10 s (1 step) to 75 s (5 steps) on 16 vCPUs, summing to 4.1 min."]}}